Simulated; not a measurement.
{"formula": "GeS2", "space_group": "P2_1/c", "property": "point defect", "of": {"defect": "interstitial H"}, "method": {"name": "r²SCAN+rVV10 supercell at one k-point, searched from several starting structures in PBEsol, corrected for its size, and set against HSE06's band edges", "program": "VASP 6.6.1, with our DFT code for the band edges and the permittivity, and pydefect 0.10.1 for the correction", "known_error": "This sort of defect wasn't checked systematically, but donors' levels deeper than 0.1 eV were 0.4 eV from measured ones on average, and anion vacancies' 0.6 eV; formation energies were 0.5 eV off for Schottky and Frenkel pairs, nearly all in halides, and a like calculation of neutral oxygen vacancies was 0.8 eV off."}, "notes": ["Charges from +1 to −1 were calculated, in a supercell of 96 atoms whose images lie 13.2 Å apart. There, at one mean-value k-point, away from Γ, VASP relaxed twelve defect structures with PBEsol, and then, with r²SCAN+rVV10, the best at each charge that the defect held. A relaxation stops, often at its first step in the second functional, once it is predicted to gain under 4 meV more in the first or 8 meV in the second, and that gain is counted. One that runs out of steps may have up to 50 meV left. The size correction (after Kumagai and Oba) uses a static permittivity of 4.2 to 8.0 by axis.", "Only its likeliest places were calculated, so a lower one may have been missed. Only the nearest neighbours are listed, so longer bonds may be left out. HSE06 often makes so wide a gap too narrow, by a few tenths of an eV or, in the widest, by over 2 eV, so levels may lie further from one edge or both than is given, and one just inside the true gap may be missed. The edges' error also passes into the formation energies of charged states, and of those with a shallow or localised carrier.", "The remaining notes are on the crystal's structure and ground state.", "A real form can lie above another if it is made at high pressure or temperature. DFT can also misrank two forms, as r²SCAN puts rutile above anatase, and hcp Co above bcc.", "The gap in r²SCAN+rVV10 is typically 20 to 30% too narrow, by our tests."], "caution": "The crystal's structure or ground state is in some doubt; see the notes after the results.", "values": {"host_band_gap_eV": 3.47, "stable_charges": [1, -1], "transition_levels": [{"charges": "+1/-1", "above_valence_band_eV": 2.17, "below_conduction_band_eV": 1.3}], "formation_energy_with_fermi_level_at_valence_band_top_eV": {"+1": -0.38, "0": 1.97, "-1": 3.96}, "formation_energy_with_fermi_level_in_mid_gap_eV": 1.35, "growth_for_these_energies": {"favours_the_defect": "most", "chemical_potentials_from_elements_at_0_K_eV": {"H": -0.71}, "in_equilibrium_with": ["H₂ gas at 1000 K and 1 bar"]}, "capture_of_a_carrier": {"charge_before": -1, "captures": "hole", "zero_phonon_line_eV": 1.99, "relaxation_energy_eV": 0.72, "mean_phonon_energy_meV": null, "huang_rhys_factor": null, "classical_barrier_to_nonradiative_capture_eV": null, "emission_peak_if_radiative_eV": 1.27, "emission_width_at_300_K_eV": 0.48}}, "structure": {"cell": {"a": 6.719, "b": 16.122, "c": 11.445, "beta": 90.79}, "sites": [["Ge", "4e", 0.1576, 0.1527, 0.279], ["Ge", "4e", 0.1734, 0.6925, 0.7761], ["Ge", "4e", 0.329, 0.1516, 0.7208], ["Ge", "4e", 0.3399, 0.5026, 0.7045], ["S", "4e", 0.0731, 0.1691, 0.5998], ["S", "4e", 0.1686, 0.6772, 0.2133], ["S", "4e", 0.1763, 0.6091, 0.622], ["S", "4e", 0.2213, 0.0364, 0.3779], ["S", "4e", 0.2727, 0.1129, 0.1053], ["S", "4e", 0.3293, 0.2442, 0.8633], ["S", "4e", 0.3332, 0.0257, 0.8006], ["S", "4e", 0.4202, 0.6677, 0.9019]], "relaxed_in": "r²SCAN+rVV10", "starting_structure": "a measured one from the Crystallography Open Database"}, "ground_state": {"method": "r²SCAN+rVV10", "program": "our DFT code", "energy_above_hull_meV_per_atom": 8, "magnetic_order": "none"}, "notes_on_the_results": {"notes": ["Aligned by the mean electrostatic potential, HSE06's valence-band top lies 0.42 eV below r²SCAN+rVV10's, and its conduction-band bottom 0.30 eV above r²SCAN+rVV10's, whose gap is 2.75 eV with the supercell's settings. Unless it is said below, a deep level stays put while those edges move, so its depth changes by that edge's shift.", "The level (+1/−1) takes more than one electron at once (negative U), and there the charge 0 lies 0.18 eV higher.", "At a charge of +1, it has 1 S at 1.36 Å. At a charge of −1, it has 1 S at 1.37 Å, and one S atom has moved 1.1 Å towards it.", "At a charge of −1 the defect can capture a hole from the valence-band top, which frees 1.99 eV. The atoms then rearrange, by 6.1 amu^½ Å in mass-weighted distance, and give 0.72 eV to phonons, so the emission peaks at 1.27 eV. Of that relaxation, 0.06 eV is the correction for the cell's size, mostly for the ions' polarisation beyond it. The motion and its forces are only those within the cell. An atom moves by 1.5 Å or more, so that distance is too long if a like site lies nearer. By the forces that set off that motion, the phonons' mean energy is 29 meV, and so the Huang–Rhys factor is 24. That makes the band 0.34 eV wide at half its height in the cold, and 0.48 eV at 300 K. The two states' parabolas cross 0.57 eV up, which is the classical barrier to capture without light. Any error in HSE06's gap passes into these energies. This capture is at the level (0/−1), 1.99 eV above the valence-band top and 1.48 eV below the conduction-band bottom. That isn't among the levels above, since the state at a charge of 0 misses being stable by 0.18 eV where it comes nearest. In that state, with one unpaired electron and 55% of the atoms' spin on one Ge and one S, it has 1 S at 1.40 Å. One pair of parabolas doesn't describe so long a move, so the phonons' energy, the Huang–Rhys factor and the barrier can't be trusted. In our tests in GaN, this method's emission peaks were 0.15 to 0.9 eV too low.", "H is bonded at −1 as it is at +1, so it isn't a hydride there, and the two electrons are on the host.", "H₂ is taken as no richer than at 1000 K and 1 bar, and all else is at 0 K. Steam and hydrogen's other gaseous compounds are counted only as solids at 0 K, so in a crystal that hydrogen reduces easily the true formation energy is higher. With the Fermi level less than 0.38 eV above the valence-band top its energy is below zero, so it would form until it had pushed the Fermi level back.", "The remaining notes are on the crystal's structure and ground state.", "The crystal lies 8 meV per atom above another structure of this formula, a measured one (COD 1528803) in space group I-42d, whose strongest bonds, judged by their lengths, form a three-dimensional network."]}, "run_times": {"this_property": ["Our DFT code, r²SCAN single point, 2 runs (48 atoms): 10 s (8 k-points) and 20 s (36 k-points) on 16 vCPUs (AMD EPYC).", "Our DFT code, r²SCAN single point with band energies, 3 runs (48 atoms): from 15 s (8 k-points, bands at 15 k-points) to 27 s (8 k-points, bands at 37 k-points) on 16 vCPUs (AMD EPYC), summing to 63 s.", "Our DFT code, HSE06 single point with band energies (48 atoms, 4 k-points, bands at 2 k-points): 3.3 min on 32 vCPUs (AMD EPYC).", "Our DFT code, r²SCAN DFPT Γ-point phonons, permittivity and Born charges with their ground state (48 atoms, 16 k-points, 16-point k-mesh for the density and further k-points of its own for the field's response): 8.4 min on 16 vCPUs (AMD EPYC).", "pydefect, finite-size charge corrections, 13 runs: 2 to 3 s each on 4 vCPUs (Intel Xeon), summing to 27 s.", "Its runs, timed or not, include those on the perfect crystal, and any on an element, but not those behind its hull of competing phases."]}}